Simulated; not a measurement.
{"subject": "Segregation of Cl to the coincidence interface of Ir(111) with N-terminated wurtzite AlN(000-1)", "series": ["Guests at the coincidence interface of Ir(111) with N-terminated wurtzite AlN(000-1), in which the guest changes", "Cl at the interfaces of Ir (fcc), in which the other material or the faces that meet changes"], "method": "Plane-wave PAW r²SCAN, at a cutoff of 570 eV, with no spin–orbit coupling, zero-point energy or entropy. The periodic cell has 141 sites and one guest for every 0.77 nm² of the interface, 9.4 Å from its images. Its size is fixed, and its second interface, whose atoms are held, is 13.2 Å away across the Ir. The learned potential PET-MAD proposed forms at the interface from 48 starts. r²SCAN relaxed 6 of those forms, mostly the likeliest to be lowest. The perfect crystal, in a cell of 108 sites, was searched likewise. The starts had the guest both on sites and in holes, and an atom that it replaces goes to the perfect crystal. A guest beside a vacancy wasn't tried, and a large one may lie lower there. Nor was it tried on the sites of the AlN or inside that, where it may lie lower. Relaxations ran to 0.015 eV/Å, looser than the program's default, on 6 k-points with a Gaussian smearing of 0.25 eV. Each energy is a single point on 31 k-points, at a smearing of 0.15 eV, with a search for lower electronic states, extrapolated to no smearing. In those the program solves a few k-points and interpolates to the rest, which isn't its default, and the search's trials take a coarser mesh. The other cells' meshes are about as dense. The other methods are such single points on r²SCAN's lowest structures, scaled to their own volume of Ir: PBEsol (480 eV, lengths × 0.9959) and RPBE (480 eV, lengths × 1.011). Neighbours are an element's atoms up to 1.25 times as far as its nearest. A segregation energy is a form's energy less that of the guest's lowest form in the perfect crystal, so a negative one means that the interface binds it. Whether the guest would dissolve or precipitate isn't tested.", "known_errors": "In our tests on 6 cases at interfaces, twice the area moved the lowest segregation energy by 0.04 eV on average (8% of the mean size, and at most 0.11 eV), and the change in the work of separation by 0.07 eV on average (8% of the mean size, and at most 0.18 eV). Harder searches on other potentials found a form over 0.05 eV lower, in the bulk or at the interface, in none of 20 random cases, and on the faces in 4 of 20. None of those tests had a compound wire or SiO2. ", "lab_check": "Too few measurements could be compared to pass or fail our segregation energies at interfaces. Against the only one, a loosely measured enthalpy at Al's interface with Al₂O₃, r²SCAN bound the guest too weakly, by 57% of the measured size.", "clean_interface": {"method": "r²SCAN", "surface_cells_of_wire_and_partner": [4, 3], "angle_between_their_shortest_lattice_vectors_deg": 30.0, "wire_strain_percent": 0, "partner_principal_strains_percent": [1.0, 1.0], "wire_thickness_A": 13.2, "partner_thickness_A": 10.2, "wire_atoms_in_a_full_layer": 12, "wire_atoms_added_at_the_interface": -3, "wires_outer_layers": [{"atoms": 9, "spacing_from_the_partners_first_layer_A": 2.0}], "pairs_across_the_interface": {"Ir-Al": {"shortest_A": 3.0, "within_3.14_A": {"pairs_per_nm2": 23.4, "mean_A": 3.01}}, "Ir-N": {"shortest_A": 2.09, "within_2.54_A": {"pairs_per_nm2": 11.7, "mean_A": 2.09}}}, "work_of_separation_J_m2": 4.18, "parted_face": "The faces keep the interface's own arrangement or number of atoms, so they aren't both perfect.", "work_of_adhesion_against_a_perfect_face_J_m2": 3.05, "work_of_parting_one_layer_within_the_wire_J_m2": 5.05, "found_by": "learned potentials' searches over translations and the number of the wire's atoms, with the lowest forms relaxed in r²SCAN. The orientation and termination were chosen, and the interface was kept sharp."}, "in_the_perfect_crystal": [{"form": "in place of Ir", "r²SCAN": {"site_without_the_guest": {"neighbours": "12 Ir at a mean 2.72 Å", "Voronoi_volume_A3": 14.2}, "guest_off_that_site_A": 0.6, "guest_to_neighbours_A": {"Ir": [2.34, 2.34, 2.34, 2.84, 2.84, 2.84, 2.84, 2.84, 2.84]}, "guest_Voronoi_volume_A3": 14.7, "largest_move_of_the_host_A": 0.09, "guest_Bader_charge_e": -0.31}}], "at_the_interface": [{"form": "interstitial, 1.0 Å from the plane", "such_places_per_nm2": 11.72, "r²SCAN": {"nearest_site_of_the_clean_cell_A": 1.87, "guest_to_neighbours_A": {"Ir": [2.32, 2.35, 2.35], "N": [2.65, 2.65], "Al": [2.67]}, "guest_Voronoi_volume_A3": 16.8, "largest_move_of_the_host_A": 1.7, "guest_Bader_charge_e": -0.4, "segregation_energy_eV": -2.88}}, {"form": "in place of Ir, 0.9 Å from the plane (the roomiest site)", "such_places_per_nm2": 11.72, "r²SCAN": {"site_without_the_guest": {"neighbours": "1 N at a mean 2.09 Å and 7 Ir at a mean 2.71 Å", "Voronoi_volume_A3": 15.9}, "guest_off_that_site_A": 0.94, "guest_to_neighbours_A": {"Ir": [2.32, 2.39, 2.88], "N": [2.34], "Al": [2.98, 3.04, 3.31]}, "guest_Voronoi_volume_A3": 18.4, "largest_move_of_the_host_A": 0.42, "guest_Bader_charge_e": -0.3, "segregation_energy_eV": -2.82}}, {"form": "interstitial, 0.9 Å from the plane", "such_places_per_nm2": 3.91, "r²SCAN": {"nearest_site_of_the_clean_cell_A": 2.37, "guest_to_neighbours_A": {"Al": [2.43], "Ir": [2.45, 2.45, 2.45, 2.82, 2.82, 2.82], "N": [2.76, 2.76, 2.76]}, "guest_Voronoi_volume_A3": 14.3, "largest_move_of_the_host_A": 0.11, "guest_Bader_charge_e": -0.4, "segregation_energy_eV": -2.58}}, {"form": "off its site, 1.7 Å from the plane, with one Ir site left empty 1.8 Å away", "such_places_per_nm2": 11.72, "r²SCAN": {"site_without_the_guest": {"neighbours": "11 Ir at a mean 2.71 Å", "Voronoi_volume_A3": 15.0}, "guest_off_that_site_A": 1.84, "guest_to_neighbours_A": {"Ir": [2.28, 2.37, 2.46, 2.7], "N": [3.03, 3.29, 3.47], "Al": [3.13]}, "guest_Voronoi_volume_A3": 17.3, "largest_move_of_the_host_A": 0.22, "guest_Bader_charge_e": -0.33, "segregation_energy_eV": -2.07}}, {"form": "interstitial, with an atom of Ir pushed out of its site, 1.3 Å from the plane", "such_places_per_nm2": 11.72, "r²SCAN": {"site_without_the_guest": {"neighbours": "11 Ir at a mean 2.71 Å", "Voronoi_volume_A3": 15.0}, "guest_off_that_site_A": 2.04, "guest_to_neighbours_A": {"Ir": [2.28, 2.36, 2.52, 2.64, 2.82], "N": [2.81, 2.98, 3.39], "Al": [2.85]}, "guest_Voronoi_volume_A3": 16.5, "largest_move_of_the_host_but_for_the_pushed_atom_A": 0.2, "guest_Bader_charge_e": -0.37, "segregation_energy_eV": -1.47}}], "lowest_form": {"segregation_energy_eV": {"r²SCAN": -2.88, "PBEsol": -2.9}, "agreement": "The methods agree on the sign. In r²SCAN and PBEsol the interface binds the guest. They span 0.02 eV, or 1% of the largest."}, "cohesion": {"method": "The cell is parted between its two materials by 13 Å of vacuum, with a dipole correction, and relaxed. The change in the work of separation is the guest's energy on the faces less that in its lowest form at the interface (Rice and Wang's measure), so a positive one strengthens it and a negative one embrittles it. This is ideal brittle parting, with no plasticity, and it matters only as far as the guest gathers there. r²SCAN relaxed 11 forms on the faces, all but one from the potential. The two materials stay joined at the cell's second interface.", "lab_check": "This sort missed its lab check, of the sign of a guest's effect on adhesion. With the guest in the lowest form that counted on either face, r²SCAN (in some cases r²SCAN+rVV10) had the right sign in 12 of 13 cases where it lowers a measured adhesion, and in 6 of 11 where it raises one (3 of 11 before we found values on oxides' faces unsound, and stopped counting them). With the guest kept on the wire's face those were 9 of 13 and 9 of 11. Most of the measurements are loose, and a bare face can be far more reactive than a real one.", "doubts": ["Some of these results are doubtful; see the notes after them."], "with_the_guest_on_the_face_of_the_wire": {"form": "1.9 Å beyond the outermost plane of the face of Ir, with one Ir site left empty 2.8 Å away", "r²SCAN": {"site_without_the_guest": {"neighbours": "7 Ir at a mean 2.68 Å"}, "guest_off_that_site_A": 2.78, "guest_to_neighbours_A": {"Ir": [2.35, 2.35]}, "largest_move_of_the_host_A": 0.28, "guest_Bader_charge_e": -0.4, "change_in_work_function_eV": -0.08, "segregation_energy_eV": -7.06}, "change_in_work_of_separation_eV_per_guest": {"r²SCAN": -4.18, "PBEsol": -3.89}, "at_this_coverage": {"r²SCAN": {"J_m2": -0.87, "percent_of_the_clean_work": -20.9}}, "agreement": "The methods agree on the sign. In r²SCAN and PBEsol it lowers the work of separation of the interface. They span 0.29 eV, or 7% of the largest.", "on_another_form": "In PBEsol the change is that of another of r²SCAN's forms there, which lies lower in that method."}, "with_the_guest_on_the_face_of_the_other_material": {"form": "added, 1.8 Å beyond the outermost plane of the face of AlN", "r²SCAN": {"guest_to_neighbours_A": {"N": [1.79]}, "largest_move_of_the_host_A": 0.16, "guest_Bader_charge_e": -0.07, "change_in_work_function_eV": 0.13, "segregation_energy_eV": -5.74}, "change_in_work_of_separation_eV_per_guest": {"r²SCAN": -2.87, "PBEsol": -2.78}, "at_this_coverage": {"r²SCAN": {"J_m2": -0.6, "percent_of_the_clean_work": -14.3}}, "agreement": "The methods agree on the sign. In r²SCAN and PBEsol it lowers the work of this parting, which isn't the easiest. They span 0.09 eV, or 3% of the largest."}, "notes_on_the_results": {"doubts": ["In r²SCAN, PBEsol and RPBE, on the faces, the cell without the guest is magnetic, and the guest can change its moments.", "So its faces are metastable, and the value of a guest that disturbs them is unsure by up to about 1.0 eV."]}}, "structure": {"about": "The lowest form at the interface, relaxed in r²SCAN, in Å, from the guest outwards. The interface is normal to z.", "cell": [[8.156, 4.709, 0.0], [-8.156, 4.709, 0.0], [0.0, 0.0, 23.453]], "atoms": "Cl 0.00 0.00 0.00; Ir 0.50 -0.49 -2.21; Ir 1.94 -1.32 0.05; Ir -2.09 1.07 0.00; N -1.41 0.91 2.05; N 1.44 -0.75 2.09; Al 0.49 0.90 2.47; Ir -0.84 1.91 -2.16; Ir -2.23 -0.50 -2.16; N -1.39 -2.30 2.03; Ir 1.93 1.82 -2.14; Al 0.44 -2.26 2.55; Al -2.23 -0.69 2.56; N 1.41 2.51 2.01; Ir -1.88 -3.03 0.07; Ir 1.75 3.15 0.03; Ir -0.78 -2.86 -2.18; Ir 3.58 1.02 0.07; Ir 0.77 -3.70 0.03; Ir -0.99 3.67 0.07; Ir -3.69 -1.13 0.02; Ir 3.28 -0.52 -2.08; Ir 1.91 -2.86 -2.13; Al 3.20 -0.67 2.64; Al -2.23 2.47 2.62; Ir -0.83 0.26 -4.36; N 0.49 0.93 4.41; N 1.36 -3.81 2.03; Ir -3.56 1.80 -2.15; N -4.03 -0.67 2.02; N 4.06 0.90 2.11; Ir 0.53 4.18 -2.09; Ir 4.46 -1.62 0.05; Ir 1.90 0.25 -4.35; Al 3.20 2.49 2.59; Al 0.50 4.04 2.62; Ir 0.54 -2.09 -4.35; N 0.47 -2.22 4.46; N -2.22 -0.66 4.47; Ir 0.53 2.61 -4.34; N 4.15 -2.19 2.06; Al 1.38 -0.65 5.02; Al -1.31 0.92 5.03; Ir -2.19 -2.09 -4.36; Ir -4.95 -0.49 -2.11; Ir 4.66 1.86 -2.11; Ir -2.20 2.62 -4.34; N 3.21 -0.65 4.53; N -2.23 2.49 4.51; Al -4.94 0.93 2.49; Ir -3.56 0.25 -4.36; Al -1.33 -2.23 5.05; Al 1.40 2.49 5.04; Ir 3.24 -2.10 -4.37; Ir 3.25 2.61 -4.36; N 3.21 2.51 4.48; N 0.50 4.07 4.51; Ir 5.94 -0.50 -2.11; Ir 4.61 0.26 -4.35; Al 1.40 -3.77 5.03; Al -4.04 -0.63 5.03; Al 5.90 0.84 2.60; Al 4.11 0.94 5.06; Ir 0.53 1.03 -6.59; N -4.94 0.93 4.42; Ir -0.82 -1.32 -6.56; Al 4.12 -2.22 5.06; Ir 1.90 -1.34 -6.58; Ir -2.20 1.03 -6.56; N 1.39 -0.62 6.93; N -1.31 0.96 6.93; N 6.86 -0.72 2.11; Ir 3.23 1.03 -6.56; N -1.31 -2.19 6.94; Ir -0.83 3.38 -6.54; N 5.92 0.90 4.50; N 1.41 2.52 6.94; Ir 0.51 -3.68 -6.57; Al 0.50 0.96 7.50; Ir -3.55 -1.35 -6.56; Ir 1.89 3.39 -6.57; Ir -6.27 0.25 -4.36; Al -2.22 -0.61 7.49; Al 0.50 -2.18 7.53; N 1.41 -3.74 6.93; N -4.04 -0.61 6.93; Ir 4.62 -1.32 -6.56; N 4.12 0.97 6.95; Al 3.21 -0.61 7.49; Al -2.21 2.52 7.53; Ir -4.91 1.02 -6.58; N 4.13 -2.19 6.95; Ir 7.33 0.27 -4.35; Al 6.84 -0.65 5.07; Al 0.51 4.10 7.49; Al 3.22 2.53 7.53; Ir 0.53 -0.57 -8.78; Ir 5.96 1.02 -6.59; Ir -0.85 1.78 -8.78; Al -4.94 0.96 7.51; Ir -2.20 -0.56 -8.77; Ir 1.88 1.80 -8.78; Ir -0.84 -2.90 -8.78; Ir 3.24 -0.56 -8.77; Ir 1.87 -2.93 -8.78; N 0.51 0.99 9.38; Al 5.94 0.96 7.51; Ir -3.56 1.81 -8.78; N -2.21 -0.58 9.37; Ir 0.52 4.14 -8.77; N 0.51 -2.15 9.47; N 6.84 -0.62 6.96; N 3.23 -0.58 9.37; N -2.21 2.56 9.47; Ir 4.59 1.79 -8.78; Ir -4.91 -0.57 -8.78; Al 1.44 -0.55 10.03; Al -1.28 0.96 10.03; N 0.51 4.13 9.37; N 3.23 2.56 9.47; Al -1.33 -2.15 10.03; Al 1.39 2.56 10.03; Ir 5.97 -0.57 -8.78; N -4.92 0.99 9.38; Al 1.43 -3.75 10.03; Al -4.00 -0.55 10.03; Al 4.15 0.96 10.03; Ir -0.86 0.22 -10.97; Al 4.10 -2.15 10.03; Ir 1.87 0.19 -10.97; N 5.95 0.99 9.38; Ir 0.51 -2.15 -10.99; Ir 0.53 2.56 -10.97; Ir -2.19 -2.14 -10.97; Ir -2.21 2.56 -10.99; Ir -3.57 0.19 -10.97; Ir 3.25 -2.14 -10.97; Ir 3.23 2.56 -10.99; Ir 4.58 0.22 -10.97; Al 6.87 -0.55 10.03; Ir -6.30 0.22 -10.97; Ir 7.30 0.19 -10.97"}, "notes_on_the_results": {"doubts": ["In RPBE, at the interface, there's no value. Another form or spin state lies over 0.05 eV below r²SCAN's lowest there, in that method."]}, "run_times": ["relaxations with the learned potential PET-MAD, which propose the guest's sites, 3 runs (108 to 141 atoms): 163 to 209 s each on 16 vCPUs (AMD EPYC, Intel Xeon).", "r²SCAN relaxation, 12 runs (108 to 142 atoms): 135 to 1,287 s each on 8 vCPUs (AMD EPYC, Intel Xeon).", "r²SCAN single point, with a search for lower electronic states, in the DFT code, 7 runs (108 to 142 atoms): 302 to 981 s each on 16 vCPUs (AMD EPYC).", "r²SCAN single point, with a search for lower electronic states, in the DFT code (108 atoms): 48 s on one H100.", "PBEsol stresses of the perfect crystal, for its lattice, in the DFT code (1 atoms): 5 s on 16 vCPUs (AMD EPYC).", "PBEsol single point, with a search for lower electronic states, in the DFT code, 7 runs (108 to 142 atoms): 21 to 82 s each on one H200.", "RPBE stresses of the perfect crystal, for its lattice, in the DFT code (1 atoms): 5 s on 16 vCPUs (AMD EPYC).", "RPBE single point, with a search for lower electronic states, in the DFT code, 7 runs (108 to 142 atoms): 21 to 81 s each on one H200.", "PBEsol single point, with a search for lower electronic states, in the DFT code (141 atoms): 329 s on 16 vCPUs (Intel Xeon).", "RPBE single point, with a search for lower electronic states, in the DFT code (141 atoms): 339 s on 16 vCPUs (AMD EPYC).", "r²SCAN relaxation, 3 runs (140 to 141 atoms): 1,514 to 2,185 s each on 16 vCPUs (Intel Xeon).", "r²SCAN relaxation, 11 runs (141 to 142 atoms): 35 to 87 s each on one H200.", "r²SCAN relaxation, 2 runs (141 to 142 atoms): 45 to 72 s each on one H100.", "r²SCAN single point, with a search for lower electronic states, in the DFT code, 5 runs (141 to 142 atoms): 114 to 131 s each on one H200."]}